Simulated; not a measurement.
{"formula": "C6H11N3", "space_group": "C2/c", "property": "band gap", "method": {"name": "HSE06, without phonons or spin–orbit coupling, but for the values that name the coupling", "program": "dft", "known_error": "In our tests on crystals of molecules or rare-gas atoms, HSE06's gap was 2 to 4.6 eV narrower than our G₀W₀'s and 3.8 narrower than one measured band gap, though 0.3 above one edge of absorption."}, "notes": ["HSE06's band edges were sought on its k-mesh, at points where the ground state's bands lie at or near their edges, and where its own levels pointed to a narrower gap. So a place that symmetry doesn't fix is usually taken from those bands, and is only rough.", "Coordinates of k are in the reciprocal axes of the conventional cell."], "structure": {"cell": {"a": 18.629, "b": 7.373, "c": 9.602, "beta": 101.21}, "sites": [["C", "8f", 0.049, 0.2235, 0.0972], ["C", "8f", 0.0766, 0.3555, -0.0039], ["C", "8f", 0.1001, 0.0807, 0.6864], ["C", "8f", 0.1586, 0.1373, 0.0509], ["C", "8f", 0.1558, 0.2173, 0.6544], ["C", "8f", 0.2286, 0.1232, 0.6586], ["H", "8f", 0.0089, 0.1883, 0.4318], ["H", "8f", 0.0447, 0.3409, 0.8872], ["H", "8f", 0.0459, 0.1421, 0.6764], ["H", "8f", 0.0605, 0.2759, 0.207], ["H", "8f", 0.072, 0.4965, 0.0274], ["H", "8f", 0.1162, 0.0299, 0.7958], ["H", "8f", 0.137, 0.2745, 0.5484], ["H", "8f", 0.1619, 0.3268, 0.7321], ["H", "8f", 0.2321, 0.2841, 0.3751], ["H", "8f", 0.2481, 0.4186, 0.2321], ["H", "8f", 0.2653, 0.0922, 0.0396], ["N", "8f", 0.0951, 0.067, 0.0851], ["N", "8f", 0.1529, 0.3031, 0.002], ["N", "8f", 0.2185, 0.0318, 0.0621]], "relaxed_in": "r²SCAN+rVV10", "starting_structure": "a measured one from the Crystallography Open Database"}, "values": {"band_gap_eV": 5.37, "gap_type": "indirect, but nearly direct", "valence_top_at": "zone-boundary point k = (1, 0, 0)", "conduction_bottom_at": "near k = (0, 0.15, 0)", "least_direct_gap_eV": 5.39, "least_direct_gap_at": "zone-boundary point k = (1, 0, 0)", "band_gap_with_spin_orbit_eV": 5.37}, "ground_state": {"method": "r²SCAN+rVV10", "program": "dft", "energy_above_hull_meV_per_atom": 141, "band_gap_eV": 4.39, "magnetic_order": "none"}, "notes_on_the_results": {"notes": ["Spin–orbit coupling doesn't change the gap in r²SCAN on this structure, and so is taken not to change HSE06's.", "The remaining notes are on the crystal's structure and ground state.", "Its volume ends 6% smaller than in the measured structure from which it began. The calculation leaves out thermal and zero-point expansion."]}, "run_times": {"this_property": ["HSE06 single point with band energies (80 atoms, 9 k-points, bands at 7 k-points): 54 s on 16 vCPUs (Intel Xeon).", "r²SCAN single point, 2 runs (80 atoms): 8 s (15 k-points) and 40 s (72 k-points) on 16 vCPUs (Intel Xeon).", "r²SCAN single point with band energies, 2 runs (80 atoms, 15 k-points): 11 s (bands at 16 k-points) and 25 s (bands at 51 k-points) on 16 vCPUs.", "r²SCAN+SOC single point with band energies (80 atoms, 15 k-points, with a search for the band edges over many further k-points): 14 s on 16 vCPUs (AMD EPYC).", "Together these used 41 vCPU-minutes.", "Of these, the runs added for a study of the band edges with spin–orbit coupling (methods run: r²SCAN, r²SCAN+SOC) used 26 vCPU-minutes.", "A calculation may also rest on runs that weren't added for it."]}}